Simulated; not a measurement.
{"formula": "Ba2TiSi2O8", "space_group": "P4bm", "property": "point defect", "of": {"defect": "Ba vacancy"}, "method": {"name": "HSE06 supercell at one k-point, with the atoms held where r²SCAN left them after a search in PBEsol, and corrected for its size", "program": "VASP 6.6.1, with our DFT code for the band gap and the permittivities, and pydefect 0.10.1 for the correction", "known_error": "This sort of defect wasn't checked systematically, but donors' levels deeper than 0.1 eV were 0.3 eV from measured ones on average, and anion vacancies' 0.5 eV; it binds localised holes less deeply than our study in r²SCAN, by up to 2 eV in the widest gaps."}, "notes": ["Charges from +2 to −2 were calculated, in a supercell of 52 atoms whose images lie 10.0 Å apart. There, at one mean-value k-point, away from Γ, VASP relaxed 34 defect structures with PBEsol, and then, with r²SCAN, the best at each charge that the defect held. A relaxation stops, often at its first step in the second functional, once it is predicted to gain under 4 meV more in the first or 8 meV in the second, and that gain is counted. One that runs out of steps may have up to 50 meV left. The size correction (after Kumagai and Oba) uses a static permittivity of 8.1 to 16.4 by axis.", "Only the nearest neighbours are listed, so longer bonds may be left out.", "In such a compound of Ti, HSE06's gap may be too wide as well as too narrow, and the levels' depths err with it.", "The remaining notes are on the crystal's structure and ground state.", "In a wide-gap oxide of Ti, V, Nb, Ta, Mo or W, the gap in r²SCAN is typically 0 to 15% below the measured edge of absorption, by our tests."], "caution": "Some of these results are doubtful; see the notes after them.", "values": {"host_band_gap_eV": 5.85, "stable_charges": [0, -2], "further_charges_may_be_stable": true, "transition_levels": [{"charges": "0/-2", "above_valence_band_eV": 1.55, "below_conduction_band_eV": 4.3}]}, "structure": {"cell": {"a": 8.552, "c": 5.214}, "sites": [["Ba", "4c", 0.1731, 0.6731, 0], ["Ti", "2a", 0, 0, 0.4596], ["Si", "4c", 0.3719, 0.8719, 0.4831], ["O", "2a", 0, 0, 0.7833], ["O", "2b", 0.5, 0, 0.3673], ["O", "4c", 0.3736, 0.8736, 0.7884], ["O", "8d", 0.0772, 0.2073, 0.3518]], "relaxed_in": "r²SCAN", "starting_structure": "a measured one from the Crystallography Open Database"}, "ground_state": {"method": "r²SCAN", "program": "our DFT code", "energy_above_hull_meV_per_atom": 0, "magnetic_order": "none"}, "notes_on_the_results": {"notes": ["VASP then ran HSE06 on three of the defect's structures and on the perfect cell, with the atoms held. Those are the states that were stable in r²SCAN or might become so, and the hybrid hasn't tested any other charge. The valence-band top is the perfect cell's highest level, moved by r²SCAN's step from its k-point to the true top, and the gap of 5.8 eV is HSE06's by our DFT code.", "As the Fermi level rises through the gap, the defect's charge goes from 0 to −2. (0/−2) lies 1.55 eV above the valence-band top and 4.30 eV below the conduction-band bottom. It takes more than one electron at once (negative U), and there the charge −1 lies 0.45 eV higher. No positive state was found to be stable in the gap.", "Counting from the valence-band top, the study from r²SCAN's energies, in the same gap, has (0/−1) unsettled at 0.95 eV; (−1/−2) at 1.98 eV. That study's energy at a charge of −1 isn't plain r²SCAN's, whose self-interaction tends to spread a carrier. The trapped hole's energy is taken from its orbital, as calculated in the same structure without that carrier.", "At a charge of −2, its 8 nearest O (at first 2.66 to 3.00 Å away) move by up to 0.2 Å outwards. At a charge of 0, one O atom nearby moves 2.0 Å towards the site, and then has 1 Si at 1.59 Å and 1 Ti at 2.02 Å, while one other O atom moves 1.9 Å, and two O have formed a bond of 1.50 Å.", "At a charge of 0, HSE06 leaves a force of 1.1 eV/Å, net of any in the perfect cell, on an atom, so that state might gain up to some tenths of an eV by relaxing. With self-interaction taken out, the study in r²SCAN traps a hole 1.98 eV from the valence-band top, at a charge of −1. Methods can differ by half an eV or more on such a carrier, even on one structure.", "At a charge of +2 at least one starting structure didn't settle, or rearranged the whole cell, and is left out. At a charge of 0 or above, the vacancy's holes can bond the anions around it in many ways. So further starting structures brought those anions together, or moved one towards the empty site. The most promising new structures, if any, were also relaxed in r²SCAN, and count where it finds them clearly lower. A still lower one isn't ruled out. At a charge of +1, r²SCAN's own state would be stable. It is left out, since this method can't put a further hole's energy on the same footing as the trapped first one's, so the defect may well turn positive."]}, "run_times": {"this_property": ["Our DFT code, r²SCAN single point (26 atoms, 24 k-points): 9 s on 4 vCPUs (Intel Xeon 6975P-C).", "Our DFT code, HSE06 single point with band energies (26 atoms, 16 k-points, bands at 5 k-points): 2.0 min on 16 vCPUs (AMD EPYC).", "Our DFT code, r²SCAN single point with band energies (26 atoms, 54 k-points, bands at 4 k-points): 25 s on 4 vCPUs (Intel Xeon 6975P-C).", "Our DFT code, r²SCAN DFPT Γ-point phonons, permittivity and Born charges with their ground state (26 atoms, 24 k-points, further k-points of its own for the field's response): 98 s on 16 vCPUs (AMD EPYC).", "pydefect, finite-size charge corrections, 32 runs: 2 to 3 s each on 4 vCPUs, summing to 70 s.", "Its runs, timed or not, include those on the perfect crystal, and the semilocal search for the defect's structures."]}}